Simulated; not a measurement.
{"formula": "Ca2CmSbO6", "space_group": "Pc", "property": "band gap", "method": {"name": "HSE06, without phonons or spin–orbit coupling, but for the values that name the coupling", "program": "dft", "known_error": "We have no test on such magnets, and in our tests on four magnetic dioxides of actinides HSE06 missed the measured gap by 0.3 eV on average."}, "notes": ["The least direct gap is taken within one spin.", "That is with the moments along c, and is only an estimate, since a magnet's band edges may be other states in the two methods.", "Coordinates of k are in the reciprocal axes of the conventional cell.", "The remaining notes are on the crystal's structure and ground state.", "Nearly all the compounds of Cm from which the hull is built are copies of like elements' compounds, so a missing competing phase is likelier than usual.", "r²SCAN can choose the wrong magnetic order, or give one to a crystal that really has none."], "caution": "The crystal's structure or ground state is in some doubt; see the notes after the results.", "values": {"band_gap_eV": 5.13, "gap_type": "indirect", "valence_top_at": "zone-boundary point k = (0.5, 0, 0)", "conduction_bottom_at": "Γ", "least_direct_gap_eV": 5.32, "least_direct_gap_at": "Γ", "band_gap_with_spin_orbit_eV": 4.61}, "structure": {"cell": {"a": 5.604, "b": 5.873, "c": 9.849, "beta": 124.44}, "sites": [["Ca", "2a", 0, 0.1963, 0], ["Ca", "2a", 0.2313, 0.2462, 0.7479], ["Cm", "2a", 0.4589, 0.309, 0.4937], ["Sb", "2a", 0.7312, 0.2475, 0.247], ["O", "2a", 0.0779, 0.0717, 0.3045], ["O", "2a", 0.3923, 0.4305, 0.1942], ["O", "2a", 0.4946, 0.0374, 0.6771], ["O", "2a", 0.6198, 0.3042, 0.0186], ["O", "2a", 0.8355, 0.1931, 0.4757], ["O", "2a", 0.9812, 0.4734, 0.8197]], "relaxed_in": "r²SCAN", "starting_structure": "a guess, made by putting other elements into another crystal's structure, with its cell estimated from like compounds, by learned potentials and a fit to DFT's volumes"}, "ground_state": {"method": "r²SCAN", "program": "dft", "energy_above_hull_meV_per_atom": 0, "band_gap_eV": 3.79, "band_gap_with_spin_orbit_eV": 3.27, "magnetic_order": "ferromagnetic", "kind_of_order_is_decided_in_this_method": false}, "notes_on_the_results": {"notes": ["Both edges belong to the majority spin.", "The gap with spin–orbit coupling is HSE06's, less the 0.52 eV that the coupling takes from the gap in r²SCAN on this structure.", "The remaining notes are on the crystal's structure and ground state.", "The magnetic order is undecided, since the lowest states are too close to rank with confidence.", "The gap depends on the order: in r²SCAN and on the same k-points, another state, with opposed spins and no net moment, has a gap that is 0.12 eV wider."]}, "run_times": {"this_property": ["HSE06 single point with band energies (20 atoms, 24 k-points, bands at 5 k-points, spin-polarised): 6.9 min on 16 vCPUs (Intel Xeon)."]}}